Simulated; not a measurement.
{"material": "ScCu₂Ga on AlGaAs₂(001)", "family": "metallic compounds on III–V and II–VI semiconductors", "design": {"semiconductor": "AlGaAs2", "face": "(001)", "contact": "ScCu2Ga"}, "name": "ScCu₂Ga on AlGaAs₂(001)", "semiconductor": "AlGaAs2", "semiconductor_face": "(001)", "contact": "ScCu2Ga", "contact_structure": "relaxed from COD 1524876", "contact_space_group": "Fm-3m", "spin": "none, so any magnetic order is left out", "terminating_element": null, "segregated_element": null, "method": "Periodic cells of alternating semiconductor and contact, each with two interfaces and its own orientation of the contact, which takes the strain. The learned potential PET-MAD chose each cell's endings and arrangement. Our DFT code then relaxed all but the semiconductor's middle in r²SCAN (with that build's own PAW datasets, at 480 eV). That build's own runs of the bulk crystals set its energies and levels against tables of the crystals' lattices, energies of formation and HSE06 band edges. Those tables and the comparison with measurements were made beforehand, with older builds of our DFT code. A barrier joins r²SCAN's Fermi level to the bulk's HSE06 band edges through the electrostatic potential in that middle, with spin–orbit coupling in the valence edge. It and the interface energy are means of the cell's two interfaces. The interface energy is against the bulk semiconductor and the strained contact, whose strain energy is the learned potential's, at the chemical potentials given, which are in the middle of any range that is left free, and against the pure element for any added atoms. That with no reservoir has each cell at the potentials that favour it least, of those that the two crystals allow with the difference between the two mixed elements held as given. A relaxation has settled once its forces are under 0.12 eV/Å and the next step promises under 0.03 eV, or once they are under 0.35 eV/Å and two steps have gained under 0.03 eV.", "check_against_measurements": {"summary": "This method failed its comparison with measurements on such contacts. Against 47 published barriers of cleanly laid contacts on III–V crystals, nearly all pure metals and two on an antimony-covered face, it was 0.30 eV off (root mean square), and 0.19 eV too low on average. The difference between two contacts on one crystal was 0.22 eV off, which is worse than the 0.17 eV of predicting none, though the difference between two semiconductors under one metal did beat that. These compounds, the ordered alloys and interface energies are unchecked. So these values are this method's, and aren't known to be a real contact's.", "properties": {}}, "notes": ["arsenic's chemical potential is against its layers as r²SCAN relaxed them, which lie much further apart than in grey arsenic", "every interface is clean and at 0 K; the search lets the outer 3 to 4 Å of each crystal mix, which for a reactive metal can take up most or all of the contact, as that may be only 11 Å thick", "the search is short and can miss the lowest arrangement, and the barriers have no image lowering or band bending", "the k-mesh is shifted to leave out the zone's centre, so states at a band's very edge aren't sampled; a negative barrier means that the Fermi level lies in the band, and its size is rough", "VASP supplied the band edges' small steps from the k-mesh to the true extrema, and the spin–orbit shift", "the two mixed elements' chemical potentials differ as the energies of formation of AlAs and GaAs do, or as nearly as the contact allows", "AlGaAs₂ is an ordered crystal, which stands for the alloy with equal parts", "a parent compound's calculated gap is 0.2 to 0.4 eV too narrow, so this crystal's is probably narrower than the real alloy's"], "caution": "Some of these results are doubtful; see the notes after them.", "electron_barrier_eV": 0.55, "hole_barrier_eV": 1.19, "hse06_band_gap_eV": 1.74, "interface_energy_J_per_m2": 0.23, "interface_energy_with_no_reservoir_J_per_m2": 0.96, "values_are": "means over the cells", "cells_without_a_result": 0, "barrier_standard_error_eV": 0.14, "barrier_standard_error_is": "from the difference between a cell's two interfaces", "chemical_potentials_against_the_elements_eV": {"Al": -0.79, "Ga": -0.45, "As": -0.45, "Sc": -0.59, "Cu": -0.3}, "cells": [{"contact_face": "(100)", "contact_strains_percent": [3.5, 3.5], "area_angstrom2": 80.6, "formula": "Al20As45Cu32Ga39Sc23", "electron_barrier_eV": 0.58, "hole_barrier_eV": 1.16, "interface_energy_J_per_m2": 0.26, "k_mesh": [4, 4, 1], "largest_force_eV_per_angstrom": 0.174, "relaxation_settled": true, "thickest_mixed_layer_angstrom": 0.7, "contact_atoms": 74, "contact_atoms_over_3.6_angstrom_from_the_semiconductors": 51, "structure_from_the_learned_potential": {"lattice_angstrom": [[4.015, 8.029, 0.0], [-8.029, 4.015, 0.0], [0.694, 1.516, 38.951]], "species": ["Ga", "Ga", "Sc", "Ga", "Sc", "Sc", "Ga", "Sc", "Cu", "Cu", "Cu", "Cu", "Cu", "Cu", "Cu", "Cu", "Sc", "Ga", "Ga", "Ga", "Sc", "Sc", "Sc", "As", "Sc", "As", "Sc", "As", "As", "As", "Al", "Al", "Al", "Al", "Al", "As", "As", "As", "As", "As", "Ga", "Ga", "Ga", "Ga", "Ga", "As", "As", "As", "As", "As", "Al", "Al", "Al", "Al", "Al", "As", "As", "As", "As", "As", "Ga", "Ga", "Ga", "Ga", "Ga", "As", "As", "As", "As", "As", "Al", "Al", "Al", "Al", "Al", "As", "As", "As", "As", "As", "Ga", "Ga", "Ga", "Ga", "Ga", "As", "As", "As", "As", "As", "Al", "Al", "Al", "Al", "Al", "As", "As", "As", "As", "As", "Ga", "Ga", "Ga", "Ga", "Ga", "As", "As", "As", "As", "Sc", "Sc", "As", "Sc", "Sc", "Ga", "Ga", "Ga", "Ga", "Sc", "Cu", "Cu", "Cu", "Cu", "Cu", "Cu", "Cu", "Cu", "Ga", "Sc", "Sc", "Sc", "Sc", "Ga", "Ga", "Ga", "Cu", "Cu", "Cu", "Cu", "Cu", "Cu", "Cu", "Cu", "Sc", "Ga", "Sc", "Ga", "Sc", "Ga", "Sc", "Ga", "Cu", "Cu", "Cu", "Cu", "Cu", "Cu", "Cu", "Cu"], "cartesian_positions_angstrom": [[-6.386, 4.57, -16.694], [-4.41, 8.586, -16.524], [-1.281, 9.678, -16.543], [-2.34, 2.598, -16.534], [2.665, 7.766, -16.479], [0.57, 3.445, -16.397], [-0.416, 6.586, -16.372], [-3.45, 5.364, -16.316], [-3.424, 10.508, -15.217], [1.606, 5.619, -15.039], [-2.49, 7.462, -15.013], [-5.142, 6.803, -14.942], [0.72, 8.784, -14.849], [-1.401, 4.656, -14.662], [-3.622, 3.253, -14.389], [-1.092, 2.094, -14.322], [-6.37, 4.507, -13.967], [-1.503, 9.571, -13.864], [2.776, 7.702, -13.742], [0.877, 3.54, -13.642], [-4.368, 8.888, -13.355], [-0.198, 6.767, -13.226], [-3.666, 5.823, -12.632], [-1.755, 4.015, -12.058], [-3.763, 2.06, -11.813], [-2.103, 8.255, -11.758], [-0.272, 1.667, -11.601], [1.78, 7.792, -11.471], [-5.935, 7.784, -11.414], [-5.827, 4.135, -11.36], [1.976, 5.859, -10.012], [-2.149, 10.073, -10.014], [-1.983, 5.42, -9.753], [-5.86, 5.976, -9.774], [-2.034, 2.913, -9.54], [-0.098, 10.033, -8.604], [0.026, 1.989, -8.555], [-4.078, 10.025, -8.552], [0.036, 6.025, -8.556], [-3.913, 6.097, -8.414], [0.018, 8.036, -7.146], [0.015, 4.043, -7.099], [3.982, 8.016, -7.112], [-4.045, 4.014, -7.088], [-3.98, 8.096, -7.023], [-6.056, 4.014, -5.682], [2.017, 4.016, -5.664], [1.996, 8.034, -5.692], [-2.01, 3.999, -5.693], [-1.96, 8.041, -5.672], [-2.007, 10.037, -4.256], [-6.022, 6.022, -4.256], [2.007, 6.022, -4.256], [-2.007, 2.007, -4.256], [-2.007, 6.022, -4.256], [0.0, 10.037, -2.844], [-4.015, 6.022, -2.844], [-4.015, 10.037, -2.844], [0.0, 2.007, -2.844], [0.0, 6.022, -2.844], [-4.015, 4.015, -1.422], [-4.015, 8.029, -1.422], [0.0, 0.0, -1.422], [-0.0, 4.015, -1.422], [-0.0, 8.029, -1.422], [-6.022, 4.015, -0.0], [2.007, 4.015, -0.0], [2.007, 8.029, -0.0], [-2.007, 4.015, -0.0], [-2.007, 8.029, -0.0], [-2.007, 10.037, 1.411], [-6.022, 6.022, 1.411], [2.007, 6.022, 1.411], [-2.007, 2.007, 1.411], [-2.007, 6.022, 1.411], [0.0, 10.037, 2.822], [-4.015, 6.022, 2.822], [-4.015, 10.037, 2.822], [0.0, 2.007, 2.822], [0.0, 6.022, 2.822], [-4.015, 4.015, 4.245], [-4.015, 8.029, 4.245], [0.0, 0.0, 4.245], [-0.0, 4.015, 4.245], [-0.0, 8.029, 4.245], [-6.018, 4.011, 5.669], [2.002, 4.018, 5.696], [2.005, 8.013, 5.676], [-2.0, 4.014, 5.696], [-2.009, 8.022, 5.678], [-2.055, 10.033, 7.06], [-1.973, 1.983, 7.07], [-6.019, 6.008, 7.075], [-2.059, 6.032, 7.095], [2.013, 6.028, 7.109], [-4.02, 2.091, 8.433], [-0.041, 5.961, 8.511], [0.033, 1.838, 8.528], [-4.056, 6.102, 8.54], [-4.013, 10.053, 8.543], [0.08, 8.102, 9.79], [-0.004, 3.817, 9.867], [-3.956, 4.109, 9.913], [-4.102, 8.107, 10.014], [-3.862, 11.941, 10.117], [-1.95, 3.949, 11.298], [1.86, 4.035, 11.438], [-5.759, 4.001, 11.562], [-2.201, 8.228, 11.573], [-0.229, 6.229, 11.695], [0.664, 9.626, 11.976], [2.562, 7.634, 11.98], [-3.435, 10.137, 13.237], [-5.75, 6.102, 13.318], [-2.625, 7.015, 13.713], [-0.716, 1.196, 13.76], [1.326, 4.914, 13.769], [-4.743, 3.247, 13.83], [-1.712, 4.076, 13.917], [-0.28, 6.714, 14.514], [-3.005, 1.52, 14.716], [2.253, 7.1, 14.851], [-1.464, 9.017, 14.905], [-4.604, 8.144, 15.019], [-3.862, 5.222, 15.073], [0.462, 2.958, 15.13], [-6.763, 4.18, 15.155], [-3.696, 10.125, 16.459], [-2.531, 7.053, 16.498], [1.247, 5.126, 16.515], [-0.845, 1.095, 16.566], [-4.633, 3.059, 16.557], [-5.676, 6.135, 16.584], [0.32, 8.061, 16.649], [-1.688, 4.073, 16.695], [-3.667, 5.114, 18.039], [0.316, 3.081, 18.038], [-1.693, 9.098, 18.031], [2.303, 7.065, 18.066], [-6.754, 4.065, 17.92], [-2.729, 2.08, 18.134], [-4.641, 8.141, 17.896], [-0.659, 6.075, 18.14], [0.309, 8.104, 19.579], [-2.69, 7.137, 19.511], [-3.695, 10.105, 19.488], [1.386, 5.102, 19.529], [-1.684, 4.072, 19.548], [-4.759, 3.066, 19.503], [-5.696, 6.09, 19.434], [-0.679, 1.027, 19.521], [-2.688, 2.057, 20.98], [-1.749, 9.007, 21.12], [-6.74, 4.059, 20.989], [2.304, 7.082, 21.124], [-0.688, 6.105, 21.0], [-3.703, 5.139, 20.863], [-4.648, 8.102, 21.024], [0.381, 3.098, 20.871]]}, "structure_relaxed_in_r2scan": {"lattice_angstrom": [[4.015, 8.029, 0.0], [-8.029, 4.015, 0.0], [0.702, 1.459, 38.922]], "species": ["Ga", "Ga", "Sc", "Ga", "Sc", "Sc", "Ga", "Sc", "Cu", "Cu", "Cu", "Cu", "Cu", "Cu", "Cu", "Cu", "Sc", "Ga", "Ga", "Ga", "Sc", "Sc", "Sc", "As", "Sc", "As", "Sc", "As", "As", "As", "Al", "Al", "Al", "Al", "Al", "As", "As", "As", "As", "As", "Ga", "Ga", "Ga", "Ga", "Ga", "As", "As", "As", "As", "As", "Al", "Al", "Al", "Al", "Al", "As", "As", "As", "As", "As", "Ga", "Ga", "Ga", "Ga", "Ga", "As", "As", "As", "As", "As", "Al", "Al", "Al", "Al", "Al", "As", "As", "As", "As", "As", "Ga", "Ga", "Ga", "Ga", "Ga", "As", "As", "As", "As", "As", "Al", "Al", "Al", "Al", "Al", "As", "As", "As", "As", "As", "Ga", "Ga", "Ga", "Ga", "Ga", "As", "As", "As", "As", "Sc", "Sc", "As", "Sc", "Sc", "Ga", "Ga", "Ga", "Ga", "Sc", "Cu", "Cu", "Cu", "Cu", "Cu", "Cu", "Cu", "Cu", "Ga", "Sc", "Sc", "Sc", "Sc", "Ga", "Ga", "Ga", "Cu", "Cu", "Cu", "Cu", "Cu", "Cu", "Cu", "Cu", "Sc", "Ga", "Sc", "Ga", "Sc", "Ga", "Sc", "Ga", "Cu", "Cu", "Cu", "Cu", "Cu", "Cu", "Cu", "Cu"], "cartesian_positions_angstrom": [[-6.38, 4.599, -16.671], [-4.498, 8.69, -16.5], [-1.18, 9.757, -16.537], [-2.286, 2.623, -16.551], [2.737, 7.779, -16.449], [0.688, 3.451, -16.395], [-0.458, 6.669, -16.368], [-3.325, 5.376, -16.292], [-3.329, 10.512, -15.207], [1.517, 5.687, -15.025], [-2.548, 7.646, -15.078], [-5.041, 6.768, -14.918], [0.773, 8.806, -14.87], [-1.169, 4.68, -14.74], [-3.447, 3.299, -14.346], [-1.024, 2.079, -14.372], [-6.357, 4.543, -13.924], [-1.419, 9.645, -13.845], [2.813, 7.692, -13.718], [0.964, 3.515, -13.636], [-4.384, 8.929, -13.371], [-0.239, 6.844, -13.243], [-3.609, 5.914, -12.598], [-1.776, 4.055, -12.343], [-3.757, 2.125, -11.718], [-2.133, 8.299, -11.777], [-0.345, 1.691, -11.619], [1.727, 7.781, -11.494], [-5.968, 7.82, -11.38], [-5.857, 4.136, -11.326], [1.935, 5.882, -9.997], [-2.164, 10.07, -9.973], [-2.021, 5.365, -9.822], [-5.868, 5.993, -9.766], [-2.011, 2.841, -9.6], [-0.098, 10.028, -8.571], [0.038, 1.982, -8.519], [-4.106, 10.022, -8.536], [-0.021, 6.014, -8.553], [-3.914, 6.078, -8.408], [-0.003, 8.016, -7.146], [0.015, 4.033, -7.101], [3.978, 8.008, -7.1], [-4.056, 4.007, -7.087], [-3.994, 8.076, -7.035], [-6.061, 4.01, -5.666], [2.01, 4.019, -5.654], [1.981, 8.031, -5.682], [-2.014, 4.001, -5.684], [-1.978, 8.04, -5.662], [-2.007, 10.037, -4.256], [-6.022, 6.022, -4.256], [2.007, 6.022, -4.256], [-2.007, 2.007, -4.256], [-2.007, 6.022, -4.256], [0.0, 10.037, -2.844], [-4.015, 6.022, -2.844], [-4.015, 10.037, -2.844], [0.0, 2.007, -2.844], [0.0, 6.022, -2.844], [-4.015, 4.015, -1.422], [-4.015, 8.029, -1.422], [0.0, 0.0, -1.422], [0.0, 4.015, -1.422], [0.0, 8.029, -1.422], [-6.022, 4.015, 0.0], [2.007, 4.015, 0.0], [2.007, 8.029, 0.0], [-2.007, 4.015, 0.0], [-2.007, 8.029, 0.0], [-2.007, 10.037, 1.411], [-6.022, 6.022, 1.411], [2.007, 6.022, 1.411], [-2.007, 2.007, 1.411], [-2.007, 6.022, 1.411], [0.0, 10.037, 2.822], [-4.015, 6.022, 2.822], [-4.015, 10.037, 2.822], [0.0, 2.007, 2.822], [0.0, 6.022, 2.822], [-4.015, 4.015, 4.245], [-4.015, 8.029, 4.245], [0.0, 0.0, 4.245], [0.0, 4.015, 4.245], [0.0, 8.029, 4.245], [-6.025, 4.023, 5.648], [2.0, 4.031, 5.683], [2.002, 8.015, 5.664], [-2.004, 4.024, 5.678], [-2.008, 8.026, 5.665], [-2.056, 10.046, 7.051], [-1.987, 1.993, 7.061], [-6.022, 6.018, 7.071], [-2.049, 6.035, 7.102], [2.005, 6.038, 7.124], [-4.032, 2.12, 8.403], [-0.045, 5.988, 8.517], [0.022, 1.854, 8.5], [-4.056, 6.111, 8.521], [-4.011, 10.058, 8.527], [0.065, 8.151, 9.778], [-0.0, 3.83, 9.858], [-3.993, 4.116, 9.907], [-4.106, 8.106, 10.019], [-3.89, 11.954, 10.118], [-1.962, 4.001, 11.266], [1.864, 4.024, 11.431], [-5.78, 4.032, 11.562], [-2.19, 8.208, 11.54], [-0.177, 6.259, 11.673], [0.873, 9.618, 11.979], [2.601, 7.577, 12.012], [-3.353, 10.132, 13.194], [-5.738, 6.101, 13.344], [-2.573, 7.043, 13.701], [-0.712, 1.19, 13.768], [1.338, 4.909, 13.752], [-4.661, 3.262, 13.783], [-1.687, 4.069, 13.883], [-0.195, 6.798, 14.5], [-3.023, 1.447, 14.72], [2.356, 7.045, 14.878], [-1.509, 9.074, 14.99], [-4.545, 8.173, 15.016], [-3.823, 5.248, 15.039], [0.455, 2.956, 15.133], [-6.766, 4.142, 15.144], [-3.666, 10.134, 16.466], [-2.48, 7.036, 16.472], [1.285, 5.107, 16.492], [-0.837, 1.06, 16.565], [-4.62, 3.105, 16.529], [-5.658, 6.122, 16.553], [0.326, 8.046, 16.664], [-1.687, 4.043, 16.666], [-3.673, 5.149, 18.03], [0.331, 3.076, 18.015], [-1.718, 9.148, 17.974], [2.292, 7.049, 18.076], [-6.73, 4.056, 17.936], [-2.734, 2.065, 18.117], [-4.587, 8.123, 17.855], [-0.616, 6.035, 18.136], [0.257, 8.115, 19.561], [-2.623, 7.14, 19.488], [-3.714, 10.095, 19.494], [1.435, 5.07, 19.513], [-1.697, 4.066, 19.53], [-4.723, 3.062, 19.486], [-5.686, 6.117, 19.422], [-0.646, 1.005, 19.504], [-2.6, 1.974, 20.953], [-1.788, 9.044, 21.133], [-6.666, 4.009, 20.967], [2.233, 7.132, 21.105], [-0.545, 6.041, 20.966], [-3.699, 5.198, 20.821], [-4.494, 8.038, 21.056], [0.371, 3.096, 20.851]]}}, {"contact_face": "(311)", "contact_strains_percent": [6.9, -3.3], "area_angstrom2": 96.7, "formula": "Al23As54Cu40Ga45Sc25", "electron_barrier_eV": 0.51, "hole_barrier_eV": 1.23, "interface_energy_J_per_m2": 0.19, "rough_electron_barriers_at_the_semiconductors_upper_and_lower_faces_from_the_field_in_its_middle_eV": [0.24, 0.79], "k_mesh": [4, 2, 1], "largest_force_eV_per_angstrom": 0.074, "relaxation_settled": true, "thickest_mixed_layer_angstrom": 1.5, "contact_atoms": 86, "contact_atoms_over_3.6_angstrom_from_the_semiconductors": 56, "structure_from_the_learned_potential": {"lattice_angstrom": [[-8.029, -0.0, 0.0], [-4.015, -12.044, 0.0], [-2.084, -3.972, 37.66]], "species": ["Cu", "Cu", "Cu", "Ga", "Ga", "Ga", "Cu", "Cu", "Sc", "Cu", "Sc", "Cu", "Cu", "Cu", "Ga", "Sc", "Ga", "Ga", "Sc", "Cu", "Sc", "Sc", "As", "As", "As", "As", "As", "As", "Cu", "Al", "Al", "Al", "Al", "Al", "As", "As", "As", "As", "As", "As", "Ga", "Ga", "Ga", "Ga", "Ga", "Ga", "As", "As", "As", "As", "As", "As", "Al", "Al", "Al", "Al", "Al", "Al", "As", "As", "As", "As", "As", "As", "Ga", "Ga", "Ga", "Ga", "Ga", "Ga", "As", "As", "As", "As", "As", "As", "Al", "Al", "Al", "Al", "Al", "Al", "As", "As", "As", "As", "As", "As", "Ga", "Ga", "Ga", "Ga", "Ga", "Ga", "As", "As", "As", "As", "As", "As", "Al", "Al", "Al", "Al", "Al", "Al", "As", "As", "As", "As", "As", "As", "Ga", "Ga", "Ga", "Ga", "Ga", "Ga", "As", "As", "As", "As", "As", "Sc", "As", "Sc", "Sc", "Sc", "Cu", "Cu", "Ga", "Ga", "Ga", "Cu", "Cu", "Sc", "Cu", "Sc", "Sc", "Cu", "Cu", "Cu", "Ga", "Ga", "Ga", "Cu", "Cu", "Cu", "Sc", "Sc", "Sc", "Cu", "Cu", "Cu", "Ga", "Ga", "Ga", "Cu", "Cu", "Cu", "Sc", "Sc", "Sc", "Cu", "Cu", "Cu", "Ga", "Ga", "Ga", "Cu", "Cu", "Cu", "Sc", "Sc", "Sc", "Cu", "Cu", "Cu", "Ga", "Ga", "Ga", "Cu", "Cu", "Cu", "Sc", "Sc", "Sc"], "cartesian_positions_angstrom": [[-9.786, -9.132, -15.479], [-3.138, -5.114, -15.494], [-4.433, -1.409, -15.432], [-6.968, -1.918, -14.959], [-5.62, -6.013, -14.917], [-4.241, -9.837, -14.837], [-1.474, -2.47, -14.677], [-8.114, -6.695, -14.584], [-9.598, -11.466, -14.112], [-6.475, -10.564, -13.667], [-2.945, -7.311, -13.853], [-0.352, -0.12, -13.918], [-6.996, -4.204, -13.773], [-5.859, -8.099, -13.559], [-9.517, -4.762, -13.67], [-4.118, -3.549, -13.421], [-2.956, -0.909, -13.461], [-8.369, -8.936, -13.329], [-8.257, -2.255, -12.205], [-8.113, -11.272, -11.847], [-4.002, -9.911, -11.798], [-7.815, -6.287, -11.958], [-6.332, -0.038, -11.563], [-9.936, -8.084, -11.427], [-6.077, -4.003, -11.494], [-2.195, -4.063, -11.334], [-5.786, -7.942, -11.198], [-5.884, -11.976, -11.247], [-10.001, -10.128, -10.038], [-6.069, -1.964, -10.01], [-2.015, -6.062, -9.884], [-5.802, -5.898, -9.837], [-2.083, -1.994, -9.837], [-6.139, -9.931, -9.677], [-3.94, -10.036, -8.626], [-7.947, -6.029, -8.57], [-8.207, -10.058, -8.525], [-4.104, -1.977, -8.518], [-8.045, -2.006, -8.533], [-3.912, -6.01, -8.379], [-4.023, -11.987, -7.133], [-8.029, -8.068, -7.112], [-8.012, -4.02, -7.116], [-8.041, -11.992, -7.066], [-4.008, -8.118, -7.083], [-3.994, -3.962, -7.041], [-10.028, -8.026, -5.673], [-1.974, -4.004, -5.67], [-6.024, -8.035, -5.68], [-6.021, -4.013, -5.673], [-10.06, -12.05, -5.674], [-6.017, -12.048, -5.682], [-10.037, -10.037, -4.256], [-2.007, -6.022, -4.256], [-6.022, -10.037, -4.256], [-6.022, -6.022, -4.256], [-6.022, -2.007, -4.256], [-2.007, -2.007, -4.256], [-8.029, -10.037, -2.844], [-8.029, -6.022, -2.844], [-4.015, -10.037, -2.844], [-4.015, -6.022, -2.844], [-4.015, -2.007, -2.844], [-8.029, -2.007, -2.844], [-8.029, -8.029, -1.422], [-8.029, -4.015, -1.422], [-4.015, -8.029, -1.422], [-4.015, -4.015, -1.422], [-8.029, -12.044, -1.422], [0.0, 0.0, -1.422], [-10.037, -8.029, -0.0], [-2.007, -4.015, -0.0], [-6.022, -8.029, -0.0], [-6.022, -4.015, -0.0], [-10.037, -12.044, -0.0], [-6.022, -12.044, -0.0], [-10.037, -10.037, 1.411], [-2.007, -6.022, 1.411], [-6.022, -10.037, 1.411], [-6.022, -6.022, 1.411], [-6.022, -2.007, 1.411], [-2.007, -2.007, 1.411], [-8.029, -10.037, 2.822], [-8.029, -6.022, 2.822], [-4.015, -10.037, 2.822], [-4.015, -6.022, 2.822], [-4.015, -2.007, 2.822], [-8.029, -2.007, 2.822], [-8.029, -8.029, 4.245], [-8.029, -4.015, 4.245], [-4.015, -8.029, 4.245], [-4.015, -4.015, 4.245], [-8.029, -12.044, 4.245], [0.0, 0.0, 4.245], [-10.032, -8.042, 5.682], [-2.007, -4.014, 5.696], [-6.026, -8.051, 5.68], [-6.02, -4.031, 5.701], [-10.042, -12.034, 5.697], [-6.016, -12.031, 5.702], [-2.044, -6.037, 7.058], [-10.068, -10.027, 7.097], [-5.995, -6.061, 7.07], [-6.019, -10.026, 7.108], [-6.001, -2.005, 7.07], [-2.001, -1.998, 7.081], [-8.044, -6.068, 8.471], [-8.05, -10.042, 8.528], [-4.013, -6.15, 8.52], [-4.027, -9.913, 8.577], [-4.003, -2.051, 8.506], [-8.007, -1.92, 8.521], [-8.013, -4.02, 9.766], [-8.068, -12.066, 9.901], [-4.052, -4.154, 9.828], [-8.106, -8.043, 9.954], [-3.957, -11.845, 9.963], [-4.031, -7.993, 10.178], [-6.166, -8.019, 11.497], [-6.06, -12.055, 11.525], [-2.094, -4.037, 11.388], [-5.942, -3.984, 11.442], [-9.937, -11.978, 11.545], [-8.008, -1.933, 11.606], [-9.98, -8.048, 11.65], [-4.068, -2.107, 12.041], [-7.98, -5.75, 12.031], [-7.871, -9.957, 12.527], [-2.613, -6.054, 12.858], [-1.986, -1.46, 13.61], [-5.107, -11.137, 13.848], [-6.56, -7.287, 13.909], [-7.82, -3.174, 13.942], [-2.378, -3.879, 13.882], [-9.106, -7.777, 14.042], [-3.853, -8.544, 14.007], [-7.673, -11.857, 14.357], [-5.266, -4.676, 14.155], [-6.187, -0.463, 14.19], [-8.142, -5.43, 14.771], [-6.547, -9.53, 15.02], [-0.348, -1.109, 15.179], [-3.912, -2.177, 15.199], [-9.147, -10.078, 15.274], [-2.612, -6.03, 15.334], [-5.066, -6.868, 15.881], [-6.362, -2.748, 15.91], [-11.606, -10.738, 15.809], [-6.193, -11.778, 16.517], [-7.842, -7.607, 16.374], [-9.248, -3.409, 16.339], [-10.589, -8.33, 16.375], [-3.955, -4.264, 16.627], [-4.953, -0.324, 16.705], [-6.503, -5.04, 17.047], [-7.52, -0.96, 17.364], [-5.074, -9.08, 17.15], [-2.83, -1.915, 17.728], [-7.782, -9.943, 17.479], [-9.156, -5.706, 17.553], [-5.197, -2.533, 18.345], [-10.327, -10.428, 18.145], [-3.653, -6.54, 18.133], [-4.806, -11.098, 18.663], [-6.219, -7.179, 18.447], [-7.722, -3.396, 18.521], [-9.146, -7.999, 18.942], [-2.464, -4.019, 18.99], [-3.765, 0.067, 19.052], [-5.446, -4.907, 19.434], [-6.52, -0.579, 19.64], [-4.032, -8.799, 19.537], [-7.933, -5.629, 19.961], [-1.024, -1.436, 19.789], [-6.63, -9.417, 19.871], [-3.4, -2.03, 20.335], [-9.092, -10.462, 20.565], [-2.534, -5.99, 20.544], [-11.829, -10.894, 20.976], [-5.083, -6.935, 20.851], [-6.724, -3.023, 20.835], [-7.512, -7.688, 21.83], [-9.337, -3.671, 21.323], [-6.418, -11.712, 21.389], [-10.32, -8.379, 21.548], [-4.084, -4.129, 21.627], [-5.08, -0.735, 21.839]]}, "structure_relaxed_in_r2scan": {"lattice_angstrom": [[-8.029, 0.0, 0.0], [-4.015, -12.044, 0.0], [-2.069, -3.972, 37.673]], "species": ["Cu", "Cu", "Cu", "Ga", "Ga", "Ga", "Cu", "Cu", "Sc", "Cu", "Sc", "Cu", "Cu", "Cu", "Ga", "Sc", "Ga", "Ga", "Sc", "Cu", "Sc", "Sc", "As", "As", "As", "As", "As", "As", "Cu", "Al", "Al", "Al", "Al", "Al", "As", "As", "As", "As", "As", "As", "Ga", "Ga", "Ga", "Ga", "Ga", "Ga", "As", "As", "As", "As", "As", "As", "Al", "Al", "Al", "Al", "Al", "Al", "As", "As", "As", "As", "As", "As", "Ga", "Ga", "Ga", "Ga", "Ga", "Ga", "As", "As", "As", "As", "As", "As", "Al", "Al", "Al", "Al", "Al", "Al", "As", "As", "As", "As", "As", "As", "Ga", "Ga", "Ga", "Ga", "Ga", "Ga", "As", "As", "As", "As", "As", "As", "Al", "Al", "Al", "Al", "Al", "Al", "As", "As", "As", "As", "As", "As", "Ga", "Ga", "Ga", "Ga", "Ga", "Ga", "As", "As", "As", "As", "As", "Sc", "As", "Sc", "Sc", "Sc", "Cu", "Cu", "Ga", "Ga", "Ga", "Cu", "Cu", "Sc", "Cu", "Sc", "Sc", "Cu", "Cu", "Cu", "Ga", "Ga", "Ga", "Cu", "Cu", "Cu", "Sc", "Sc", "Sc", "Cu", "Cu", "Cu", "Ga", "Ga", "Ga", "Cu", "Cu", "Cu", "Sc", "Sc", "Sc", "Cu", "Cu", "Cu", "Ga", "Ga", "Ga", "Cu", "Cu", "Cu", "Sc", "Sc", "Sc", "Cu", "Cu", "Cu", "Ga", "Ga", "Ga", "Cu", "Cu", "Cu", "Sc", "Sc", "Sc"], "cartesian_positions_angstrom": [[-9.807, -9.166, -15.476], [-3.134, -5.099, -15.492], [-4.459, -1.419, -15.457], [-7.008, -1.928, -14.984], [-5.622, -6.021, -14.944], [-4.261, -9.846, -14.875], [-1.498, -2.498, -14.702], [-8.118, -6.7, -14.554], [-9.673, -11.531, -14.088], [-6.421, -10.562, -13.675], [-2.938, -7.304, -13.867], [-0.427, -0.132, -13.98], [-6.992, -4.226, -13.764], [-5.859, -8.086, -13.54], [-9.53, -4.765, -13.645], [-4.148, -3.542, -13.434], [-2.967, -0.923, -13.524], [-8.387, -8.98, -13.338], [-8.248, -2.225, -12.25], [-8.059, -11.304, -11.928], [-3.992, -9.909, -11.832], [-7.822, -6.303, -11.938], [-6.258, -0.006, -11.486], [-9.922, -8.096, -11.427], [-6.088, -4.0, -11.472], [-2.2, -4.058, -11.338], [-5.791, -7.959, -11.169], [-5.847, -11.974, -11.259], [-10.015, -10.097, -9.997], [-6.046, -1.967, -10.0], [-2.036, -6.067, -9.905], [-5.804, -5.904, -9.829], [-2.069, -1.981, -9.848], [-6.126, -9.961, -9.677], [-3.943, -10.025, -8.587], [-7.961, -6.037, -8.571], [-8.201, -10.052, -8.512], [-4.086, -1.98, -8.505], [-8.031, -1.998, -8.523], [-3.911, -6.008, -8.37], [-4.021, -11.99, -7.135], [-8.03, -8.069, -7.12], [-8.008, -4.019, -7.138], [-8.04, -11.993, -7.073], [-4.017, -8.11, -7.079], [-3.983, -3.962, -7.042], [-10.028, -8.023, -5.663], [-1.963, -4.004, -5.661], [-6.032, -8.029, -5.664], [-6.021, -4.016, -5.669], [-10.059, -12.047, -5.664], [-6.016, -12.048, -5.669], [-10.037, -10.037, -4.256], [-2.007, -6.022, -4.256], [-6.022, -10.037, -4.256], [-6.022, -6.022, -4.256], [-6.022, -2.007, -4.256], [-2.007, -2.007, -4.256], [-8.029, -10.037, -2.844], [-8.029, -6.022, -2.844], [-4.015, -10.037, -2.844], [-4.015, -6.022, -2.844], [-4.015, -2.007, -2.844], [-8.029, -2.007, -2.844], [-8.029, -8.029, -1.422], [-8.029, -4.015, -1.422], [-4.015, -8.029, -1.422], [-4.015, -4.015, -1.422], [-8.029, -12.044, -1.422], [0.0, 0.0, -1.422], [-10.037, -8.029, 0.0], [-2.007, -4.015, 0.0], [-6.022, -8.029, 0.0], [-6.022, -4.015, 0.0], [-10.037, -12.044, 0.0], [-6.022, -12.044, 0.0], [-10.037, -10.037, 1.411], [-2.007, -6.022, 1.411], [-6.022, -10.037, 1.411], [-6.022, -6.022, 1.411], [-6.022, -2.007, 1.411], [-2.007, -2.007, 1.411], [-8.029, -10.037, 2.822], [-8.029, -6.022, 2.822], [-4.015, -10.037, 2.822], [-4.015, -6.022, 2.822], [-4.015, -2.007, 2.822], [-8.029, -2.007, 2.822], [-8.029, -8.029, 4.245], [-8.029, -4.015, 4.245], [-4.015, -8.029, 4.245], [-4.015, -4.015, 4.245], [-8.029, -12.044, 4.245], [0.0, 0.0, 4.245], [-10.035, -8.04, 5.661], [-2.011, -4.009, 5.673], [-6.027, -8.049, 5.661], [-6.021, -4.027, 5.682], [-10.044, -12.042, 5.678], [-6.019, -12.033, 5.685], [-2.038, -6.032, 7.058], [-10.069, -10.032, 7.096], [-6.006, -6.058, 7.076], [-6.031, -10.026, 7.113], [-6.006, -2.011, 7.084], [-2.004, -2.001, 7.09], [-8.049, -6.078, 8.455], [-8.063, -10.044, 8.512], [-4.012, -6.133, 8.495], [-4.032, -9.9, 8.559], [-4.005, -2.042, 8.492], [-8.016, -1.91, 8.493], [-8.036, -4.01, 9.726], [-8.072, -12.066, 9.908], [-4.039, -4.141, 9.831], [-8.129, -8.05, 9.963], [-3.976, -11.825, 9.979], [-4.032, -7.974, 10.172], [-6.179, -7.985, 11.472], [-6.133, -12.029, 11.595], [-2.078, -4.024, 11.399], [-5.94, -3.971, 11.437], [-9.91, -11.955, 11.582], [-8.003, -1.881, 11.607], [-10.004, -8.052, 11.661], [-4.101, -2.094, 12.126], [-7.954, -5.698, 12.058], [-7.869, -9.933, 12.562], [-2.561, -6.037, 12.846], [-2.002, -1.464, 13.646], [-5.043, -11.14, 13.87], [-6.524, -7.285, 13.882], [-7.843, -3.18, 13.905], [-2.459, -3.874, 13.899], [-9.09, -7.762, 14.044], [-3.792, -8.592, 14.088], [-7.672, -11.858, 14.306], [-5.286, -4.659, 14.173], [-6.194, -0.469, 14.218], [-8.124, -5.433, 14.769], [-6.51, -9.53, 14.998], [-0.347, -1.139, 15.179], [-3.928, -2.166, 15.227], [-9.119, -10.08, 15.303], [-2.609, -6.027, 15.336], [-5.053, -6.881, 15.878], [-6.391, -2.741, 15.916], [-11.583, -10.758, 15.842], [-6.214, -11.764, 16.503], [-7.8, -7.614, 16.359], [-9.237, -3.437, 16.327], [-10.53, -8.304, 16.421], [-3.932, -4.257, 16.624], [-4.94, -0.302, 16.689], [-6.506, -5.052, 17.014], [-7.528, -0.969, 17.383], [-5.054, -9.095, 17.131], [-2.823, -1.926, 17.73], [-7.781, -9.934, 17.5], [-9.171, -5.738, 17.538], [-5.2, -2.512, 18.331], [-10.327, -10.454, 18.163], [-3.672, -6.532, 18.131], [-4.801, -11.089, 18.667], [-6.204, -7.19, 18.448], [-7.704, -3.413, 18.507], [-9.154, -8.01, 18.927], [-2.445, -4.036, 18.991], [-3.764, 0.078, 19.035], [-5.471, -4.91, 19.396], [-6.511, -0.568, 19.671], [-4.028, -8.803, 19.54], [-7.937, -5.627, 19.947], [-1.007, -1.438, 19.793], [-6.601, -9.414, 19.893], [-3.38, -2.006, 20.33], [-9.063, -10.461, 20.574], [-2.523, -6.025, 20.54], [-11.827, -10.9, 21.0], [-5.088, -6.929, 20.848], [-6.732, -3.027, 20.839], [-7.508, -7.689, 21.858], [-9.338, -3.678, 21.327], [-6.392, -11.713, 21.396], [-10.32, -8.404, 21.573], [-4.072, -4.155, 21.577], [-5.067, -0.71, 21.854]]}}], "notes_on_the_results": {"notes": ["the search could add or remove atoms at the chemical potentials given, as if from a reservoir, and the interface energy includes what that gained; had the two crystals been their only source, with pure elements left over or the alloy's proportions shifted, the same cells would give 0.96 J/m², or less if those elements reacted in turn", "along (001) this ordered alloy is a stack of pure planes, and the search tried only three of each face's four endings, so which parent compound's layer meets the contact, and a surplus of up to a plane, may come from that limit or from only a slight preference"]}, "run_times": ["structure search with the learned potential PET-MAD, 2 runs (159 to 187 atoms): 914 to 1,110 s each on 16 vCPUs (AMD EPYC).", "r²SCAN relaxation of a contact's cell in our DFT code (159 atoms): 333 s on 16 vCPUs (AMD EPYC).", "r²SCAN single point of a contact's cell in our DFT code, 2 runs (159 to 187 atoms): 90 to 121 s each on 32 vCPUs (AMD EPYC).", "r²SCAN single point of the bulk semiconductor in our DFT code (4 atoms): 3 s on 16 vCPUs (AMD EPYC).", "r²SCAN single points of the bulk references in our DFT code, 5 runs (1 to 4 atoms): 4 to 17 s each on 8 vCPUs (AMD EPYC, Intel Xeon).", "r²SCAN single points of the bulk references in our DFT code, 2 runs (1 to 2 atoms): 3 to 5 s each on 16 vCPUs (AMD EPYC).", "r²SCAN relaxation of a contact's cell in our DFT code (187 atoms): 120 s on 32 vCPUs (AMD EPYC)."]}